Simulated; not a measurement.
{"formula": "IrAsS", "space_group": "Pca2_1", "property": "piezoelectric response", "method": {"name": "r²SCAN, from the Berry phases and stresses of strained cells, the Born charges and the vibrations at Γ, at 0 K", "program": "dft", "known_error": "In our tests of r²SCAN on three crystals like wurtzite, d₃₃ was 2 to 20% from the measured one, and a soft crystal's coefficients, or those whose electrons' and atoms' parts largely cancel, can be much further off."}, "notes": ["The coefficients are the independent ones of one domain, in Voigt's notation, with x along a and y in the plane of a and b. e is for a held strain, and d for a free crystal. Both change sign in the inverted crystal.", "The values leave out spin–orbit coupling.", "The remaining notes are on the crystal's structure and ground state.", "The gap in r²SCAN is typically 20 to 30% too narrow, by our tests."], "values": {"largest_longitudinal_e_C_per_m2": 0.13, "largest_longitudinal_d_pC_per_N": 0.4, "largest_shear_d_pC_per_N": 0.8, "size_of_hydrostatic_d_pC_per_N": 0.5, "largest_longitudinal_g_mV_m_per_N": 2.5, "largest_thickness_coupling_k2_percent": 0.0, "largest_shear_thickness_coupling_k2_percent": 0.0, "largest_clamped_film_e31f_C_per_m2": 0.15, "largest_harvesting_figure_GPa": 0.14, "e_C_per_m2": {"e15": -0.08, "e24": 0.04, "e31": -0.01, "e32": 0.17, "e33": 0.11}, "d_pC_per_N": {"d15": -0.8, "d24": 0.4, "d31": -0.1, "d32": 0.4, "d33": 0.2}, "elastic_constants_GPa": {"C11": 400, "C12": 72.9, "C13": 74.3, "C22": 403, "C23": 73.1, "C33": 401, "C44": 101, "C55": 98.9, "C66": 101}}, "structure": {"cell": {"a": 5.811, "b": 5.815, "c": 5.807}, "sites": [["Ir", "4a", 0.0015, 0.2459, 0], ["As", "4a", 0.1167, 0.6336, 0.1162], ["S", "4a", 0.1129, 0.1355, 0.3871]], "relaxed_in": "r²SCAN", "starting_structure": "a calculated one from the Open Quantum Materials Database"}, "ground_state": {"method": "r²SCAN", "program": "dft", "energy_above_hull_meV_per_atom": 0, "magnetic_order": "none"}, "notes_on_the_results": {"notes": ["The longitudinal e is largest in size along (x, y, z) = (0.00, 0.63, 0.78), at +0.13 C/m². Of that, 0.00 comes from the electrons with the atoms held, and +0.13 from the atoms' shifts, to which the vibration at 262 cm⁻¹ (80% As and 16% Ir, by kinetic energy) gives +0.17.", "A plate's most nearly longitudinal thickness vibration has a coupling k² of under 0.1%, however the plate is cut. A shear thickness vibration's k² is under 0.1% in any cut.", "In a film that its substrate holds in the plane, the transverse coefficient e₃₁,f, which is the charge on its faces for a stretch in the plane, is up to 0.15 C/m² in size, with the film's normal along c. With that normal, e₃₁,f is +0.15 C/m² for a stretch along (x, y, z) = (0.00, 1.00, 0.00), against −0.03 for one across that. Of the +0.15, +0.34 comes from the electrons with the atoms held, and −0.19 from the atoms' shifts, to which the vibration at 262 cm⁻¹ (80% As and 16% Ir, by kinetic energy) gives −0.38. The harvesting figure e₃₁,f²/ε is up to 0.14 GPa, with the normal along c, where the film's relative permittivity is 17.0.", "In size, the largest longitudinal d is 0.4 pC/N, along (x, y, z) = (0.00, 0.73, 0.69). The largest voltage coefficient g of a plate with electrodes on its faces, which is d over the free crystal's permittivity, both along its normal, is 2.5 mV m/N, along (x, y, z) = (0.00, 0.73, 0.68). The largest shear coefficient of any cut is 0.8 pC/N in size, with the field along a, and the shear in a plane that contains the field. The hydrostatic coefficient, which is the polarisation that an equal pressure on all sides gives, is 0.5 pC/N in size. For a field along the polar axis, in whichever sense gives the larger result, the least of the three principal strain coefficients is −0.1 pC/N. That is no further from zero than its error of 0.8 pC/N, so its sign isn't settled."]}, "run_times": {"this_property": ["r²SCAN DFPT Γ-point phonons, permittivity and Born charges with their ground state (12 atoms, 96 k-points, further k-points of its own for the field's response): 63 s on 16 vCPUs (AMD EPYC).", "r²SCAN single point with Berry-phase polarisation, 7 runs (12 atoms, 5×5×5 k-mesh): 20 to 27 s each on 4 vCPUs (AMD EPYC), summing to 2.9 min.", "Together these used 28 vCPU-minutes."]}}